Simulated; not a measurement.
{"formula": "NaAgZnF4", "space_group": "Imma", "property": "point defect", "of": {"defect": "Yb on Na's site"}, "method": {"name": "r²SCAN supercell at one k-point, searched from several starting structures in PBEsol, corrected for its size, and set against HSE06's band edges", "program": "VASP 6.6.1, with our DFT code for the band edges and the permittivity, and pydefect 0.10.1 for the correction", "known_error": "Levels of a 4f shell weren't checked against measurement, but in r²SCAN Eu's lay 1.1 and 2.9 eV nearer the valence band, in two crystals, than an empirical model of spectra puts them; formation energies were 0.5 eV off for Schottky and Frenkel pairs, nearly all in halides, and a like calculation of neutral oxygen vacancies was 0.8 eV off."}, "notes": ["Charges from +1 to −1 were calculated, in a supercell of 84 atoms whose images lie 11.3 Å apart. There, at one mean-value k-point, away from Γ, VASP relaxed eleven defect structures with PBEsol, and then, with r²SCAN, the best at each charge that the defect held. A relaxation stops, often at its first step in the second functional, once it is predicted to gain under 4 meV more in the first or 8 meV in the second, and that gain is counted. One that runs out of steps may have up to 50 meV left. The size correction (after Kumagai and Oba) uses a static permittivity of 5.4 to 6.9 by axis.", "Only the nearest neighbours are listed, so longer bonds may be left out.", "The remaining notes are on the crystal's structure and ground state.", "r²SCAN puts Cu's and Ag's filled d levels too high, so such a compound's gap is typically 1 to 2 eV too narrow, and can close."], "caution": "Some of these results are doubtful; see the notes after them.", "values": {"stable_charges": null, "transition_levels": null, "formation_energy_with_fermi_level_at_valence_band_top_eV": null, "formation_energy_with_fermi_level_in_mid_gap_eV": null}, "structure": {"cell": {"a": 6.292, "b": 6.698, "c": 9.392}, "sites": [["Na", "4a", 0, 0, 0], ["Ag", "4e", 0, 0.25, 0.6296], ["Zn", "4c", 0.25, 0.25, 0.25], ["F", "8h", 0, 0.0468, 0.244], ["F", "8i", 0.2338, 0.25, 0.0404]], "relaxed_in": "r²SCAN", "starting_structure": "a calculated one from the Alexandria database"}, "ground_state": {"method": "r²SCAN", "program": "our DFT code", "energy_above_hull_meV_per_atom": 48, "magnetic_order": "none"}, "notes_on_the_results": {"notes": ["The band edges are HSE06's, by our DFT code, 3.8 eV apart. Aligned by the mean electrostatic potential, HSE06's valence-band top lies 1.05 eV below r²SCAN's, and its conduction-band bottom 0.55 eV above r²SCAN's, whose gap is 2.18 eV with the supercell's settings. Unless it is said below, a deep level stays put while those edges move, so its depth changes by that edge's shift.", "The defect's levels aren't settled, since at a charge of +1, 0 and −1 a run didn't finish or didn't settle.", "The study goes on without counting those runs of the defect, so none of the numbers below is settled. That leaves no calculated state at a charge of +1 and 0, though one there may be stable. It may lie far lower, so any formation energy below may be far too high, and any charge beyond those that were calculated is a guess. As the Fermi level rises through the gap, the defect's charge goes from 0 to −1. (0/−1) isn't settled: at a charge of 0, a state that holds its hole may be missing. It isn't known whether the defect can turn positive.", "At a charge of −1, it has 6 F at 2.24 to 2.33 Å, where Na had 6 F at 2.26 to 2.31 Å.", "Formation energy, not settled: 7.00 eV with the Fermi level in mid-gap (8.63 eV or less at the valence-band top and 5.11 eV at the conduction-band bottom), under the conditions of growth that favour the defect most, with chemical potentials, counted from the elements at 0 K, of −10.61 eV for Yb and −4.01 eV for Na, in equilibrium with solid AgF from our own calculations, solid NaZnF₃ from the Materials Project, solid Ag₅F₄ from our own calculations, solid Ag₂ZnF₄ from OQMD and solid NaYbF₄ from the Materials Project. These energies put the crystal 48 meV per atom above its competing phases of other formulas, so it is taken as level with them, which narrows the chemical potentials' range or fixes them.", "At a charge of +1, 0 and −1 at least one starting structure didn't settle, or rearranged the whole cell, and is left out. Where Yb has a partly filled d or f shell, its levels are less sure, since r²SCAN misplaces such a shell. Spin–orbit coupling is left out, though it is strong in the f shell of Yb. Not every starting structure settled in the search for a distortion that traps a hole at a charge of −1, so a lower state at a charge of 0 may have been missed.", "These further numbers aren't settled. With a calculated band mass of 4 free-electron masses, a hydrogen-like model would bind the hole at a charge of 0 by roughly 1.4 eV, though it doesn't hold for so tight an orbit."]}, "run_times": {"this_property": ["Our DFT code, r²SCAN single point (14 atoms, 48 k-points): 10 s on 4 vCPUs (Intel Xeon).", "Our DFT code, HSE06 single point with band energies (14 atoms, 48 k-points, bands at 1 k-point): 52 s on 16 vCPUs (Intel Xeon).", "Our DFT code, r²SCAN single point with band energies (14 atoms, 5×5×5 k-mesh, bands at 4 k-points): 16 s on 4 vCPUs (Intel Xeon).", "Our DFT code, r²SCAN DFPT Γ-point phonons, permittivity and Born charges with their ground state (14 atoms, 72 k-points, further k-points of its own for the field's response): 79 s on 16 vCPUs (Intel Xeon).", "pydefect, finite-size charge corrections, 2 runs: 2 s each on 4 vCPUs (AMD EPYC).", "Its runs, timed or not, include those on the perfect crystal, and any on an element, but not those behind its hull of competing phases."]}}